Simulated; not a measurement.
{"formula": "CAs2O5", "space_group": "P1", "property": "infrared spectrum", "method": {"name": "r²SCAN+rVV10, from the harmonic vibrations at Γ and the Born charges, with the response to a field in r²SCAN", "program": "dft", "known_error": "In our tests of r²SCAN on 200 measured infrared and Raman lines of 41 crystals, half of the frequencies were within 1.6% and nine in ten within 7%, soft ones worst, but no intensity was compared with a measurement."}, "notes": ["By symmetry, the optical modes are 21A, seen in both Raman and infrared spectra.", "Only a few kinds of bond are examined in naming a mode's motion, so it may also stretch others.", "The lines are at their harmonic, transverse frequencies. Stability away from Γ wasn't calculated. Intensities are areas, averaged over directions and for a mole of the formula as it's written. A relative one has the largest as 100. Only the main shares of the kinetic energy are given.", "The remaining notes are on the crystal's structure and ground state.", "The gap in r²SCAN+rVV10 is typically 20 to 30% too narrow, by our tests."], "caution": "Some of these results are doubtful; see the notes after them.", "values": {"infrared_active_lines": 21, "strongest_line_cm-1": 1647, "its_intensity_km_per_mol": 1606, "total_intensity_km_per_mol": 6940, "highest_polar_longitudinal_frequency_cm-1": 1716, "lines": [{"frequency_cm-1": 109, "symmetry": "A", "relative_intensity": 2, "raman_active": true, "kinetic_energy": "O 72%, As 25%"}, {"frequency_cm-1": 121, "symmetry": "A", "relative_intensity": 3, "raman_active": true, "kinetic_energy": "O 75%"}, {"frequency_cm-1": 149, "symmetry": "A", "relative_intensity": 0, "raman_active": true, "kinetic_energy": "As 51%, O 48%"}, {"frequency_cm-1": 157, "symmetry": "A", "relative_intensity": 3, "raman_active": true, "kinetic_energy": "O 76%, As 20%"}, {"frequency_cm-1": 186, "symmetry": "A", "relative_intensity": 0, "raman_active": true, "kinetic_energy": "As 59%, O 41%"}, {"frequency_cm-1": 224, "symmetry": "A", "relative_intensity": 6, "raman_active": true, "kinetic_energy": "O 71%, As 25%"}, {"frequency_cm-1": 257, "symmetry": "A", "relative_intensity": 12, "raman_active": true, "kinetic_energy": "O 69%, As 27%"}, {"frequency_cm-1": 268, "symmetry": "A", "relative_intensity": 1, "raman_active": true, "kinetic_energy": "As 61%, O 38%"}, {"frequency_cm-1": 316, "symmetry": "A", "relative_intensity": 24, "raman_active": true, "kinetic_energy": "O 71%, As 25%"}, {"frequency_cm-1": 345, "symmetry": "A", "relative_intensity": 3, "raman_active": true, "kinetic_energy": "O 84%"}, {"frequency_cm-1": 458, "symmetry": "A", "relative_intensity": 10, "raman_active": true, "kinetic_energy": "O 71%, As 23%", "motion": "stretches As–O"}, {"frequency_cm-1": 516, "symmetry": "A", "relative_intensity": 0, "raman_active": true, "kinetic_energy": "O 68%, As 31%", "motion": "stretches As–O"}, {"frequency_cm-1": 575, "symmetry": "A", "relative_intensity": 16, "raman_active": true, "kinetic_energy": "O 74%, As 25%", "motion": "stretches As–O"}, {"frequency_cm-1": 621, "symmetry": "A", "relative_intensity": 97, "raman_active": true, "kinetic_energy": "O 92%", "motion": "stretches As–O"}, {"frequency_cm-1": 672, "symmetry": "A", "relative_intensity": 5, "raman_active": true, "kinetic_energy": "O 87%", "motion": "bends CO₃ groups"}, {"frequency_cm-1": 743, "symmetry": "A", "relative_intensity": 27, "raman_active": true, "kinetic_energy": "O 94%", "motion": "bends CO₃ groups"}, {"frequency_cm-1": 801, "symmetry": "A", "relative_intensity": 17, "raman_active": true, "kinetic_energy": "C 50%, O 47%", "motion": "bends CO₃ groups"}, {"frequency_cm-1": 832, "symmetry": "A", "relative_intensity": 4, "raman_active": true, "kinetic_energy": "O 69%, C 27%", "motion": "stretches As–O"}, {"frequency_cm-1": 1027, "symmetry": "A", "relative_intensity": 19, "raman_active": true, "kinetic_energy": "O 91%", "motion": "stretches C–O"}, {"frequency_cm-1": 1231, "symmetry": "A", "relative_intensity": 83, "raman_active": true, "kinetic_energy": "C 70%, O 29%", "motion": "stretches C–O antisymmetrically"}, {"frequency_cm-1": 1647, "symmetry": "A", "relative_intensity": 100, "raman_active": true, "kinetic_energy": "C 67%, O 33%", "motion": "stretches C–O antisymmetrically"}]}, "structure": {"cell": {"a": 4.555, "b": 4.905, "c": 5.516, "alpha": 93.15, "beta": 98.22, "gamma": 112.85}, "sites": [["C", "1a", 0, 0, 0], ["As", "1a", 0.0917, 0.5848, 0.6876], ["As", "1a", 0.4907, 0.0716, 0.3781], ["O", "1a", 0.0308, 0.7403, 0.9819], ["O", "1a", 0.2173, 0.2023, 0.1733], ["O", "1a", 0.1822, 0.9291, 0.5587], ["O", "1a", 0.6793, 0.4418, 0.5317], ["O", "1a", 0.7879, 0.0506, 0.8745]], "relaxed_in": "r²SCAN+rVV10", "starting_structure": "a calculated one from the Alexandria database"}, "ground_state": {"method": "r²SCAN+rVV10", "program": "dft", "energy_above_hull_meV_per_atom": 57, "magnetic_order": "none"}, "notes_on_the_results": {"notes": ["The second strongest line, at 621 cm⁻¹, is 97% as strong as the strongest, so a small error could make them change places.", "The Born charges, as means over directions and each element's atoms, are 2.38 for C, 3.10 for As and −1.72 for O. A line's dipole needn't follow from the mean Born charges, since their principal values run from 0.29 to 3.73 for C, from 2.01 to 4.13 for As and from −3.92 to −0.50 for O.", "The remaining notes are on the crystal's structure and ground state.", "The crystal's relaxation moved far from the starting structure."]}, "run_times": {"this_property": ["r²SCAN+rVV10 finite-difference Γ-point phonons with their ground state (8 atoms, 100 k-points): 85 s on 16 vCPUs (Intel Xeon).", "r²SCAN DFPT permittivity and Born charges with their ground state (8 atoms, 100 k-points, further k-points of its own for the field's response): 13 s on 16 vCPUs (Intel Xeon).", "Together these used 26 vCPU-minutes."]}}